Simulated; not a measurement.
{"property": "XPS core-level shifts at a defect", "host": "Hf₀.₅Zr₀.₅O₂ in hafnia's polar orthorhombic form, with Hf and Zr in alternate (001) planes", "formula": "HfZrO4", "space_group": "Pc", "defect": "Al on a site of Hf next to Ti on a site of Hf", "symbol": "Al_Hf–Ti_Hf(-1)", "charge": -1, "series": ["Core-level shifts of Al in Hf₀.₅Zr₀.₅O₂ in hafnia's polar orthorhombic form, with Hf and Zr in alternate (001) planes", "Core-level shifts of Ti in Hf₀.₅Zr₀.₅O₂ in hafnia's polar orthorhombic form, with Hf and Zr in alternate (001) planes", "Core-level shifts of the host's atoms around a guest on a site of Hf next to Ti on a site of Hf in Hf₀.₅Zr₀.₅O₂ in hafnia's polar orthorhombic form, with Hf and Zr in alternate (001) planes"], "method": "Every value is calculated by DFT, and not measured, in the plane-wave PAW program VASP 6.6.1. The cell has 144 sites, on a lattice from r²SCAN in our DFT code, with one mean-value k-point, a cutoff of 410 eV and the PAW files Al_GW, Hf_sv_GW, O, Ti_sv and Zr_sv. The start is the lowest state of this charge in an earlier search of many sites, shapes and spins, in r²SCAN and HSE06. Its relaxation is in the meta-GGA r²SCAN, as a closed shell. That state's bonds, charges and core levels are used to choose at most three atoms, within 5.5 Å of the defect. On that structure, r²SCAN, the screened hybrid HSE06 and the GGA PBEsol give each one's binding energy as the difference of two total energies (ΔSCF), without and with a whole core hole. Its electron leaves the cell, the valence electrons relax, and the atoms and the other core electrons are held. The hole has no spin, and there is no spin–orbit coupling. Such an energy holds a constant of the PAW file, so only its shift is given, from a reference in the same supercell. Our own code aligns each cell with the perfect one by its far atoms' core levels, and takes out the potential of a charged defect's images, as Kumagai and Oba's point charges (Phys. Rev. B 89, 195205) in the crystal's calculated static permittivity. Bader charges are from critic2, with the smooth valence density summed in the whole density's basins, so they can differ from all-electron ones. The warm-ups start from neutral atoms' density, which in a charged cell draws a harmless warning from VASP's mixer (BRMIX).", "definitions": "A positive shift is to a higher binding energy. It's that between two peaks of one sample, with one Fermi level, in the limit of few defects. A defect that moves the Fermi level also moves all the peaks together, which isn't counted. A charged defect's own potential is counted, with no screening by free carriers or by a nearby defect of the other sign. The initial-state part is from the Kohn–Sham core level in the ground state, and the screening part is the rest, which is negative where the electrons screen the hole better than at the reference. The final state is the one that an SCF with a closed shell reached, and there are no satellites, widths or intensities. Few atoms lie beside a dilute defect, so a shift doesn't show that its peak could be seen. A small v is a vacancy.", "lab_check": "This method missed its lab check, whose mark was a mean miss of 25%. On 36 shifts of a host's atom with one or two known bonds changed, r²SCAN's mean miss was 0.63 eV, or 56% of the measured shifts' mean size (59% in HSE06 and 52% in PBEsol). Of the 34 that were measured at 0.3 eV or more, it gave 33 the right sign and 1 almost no shift, but it gave the smaller shift of Si–H in silicon the wrong sign. All are lines of O, C, Si, Ge or As, so no metal's line was checked, and none was measured at a lone defect in a bulk crystal. They are of the same bond at a surface, at an interface or in a film, where its strain, screening and charge differ. Our shift was too large in 13 of the 14 where our defect was charged (mostly O–H), and too small in 15 of the 22 where it was neutral. On 6 shifts between two forms of a guest, mostly in heavily doped or implanted samples, r²SCAN's mean miss was 2.55 eV (89%), with every sign right. Most of that miss is from two shifts in SiO₂ between forms of opposite charge, which it made about 2.5 times too large.", "known_error": "In our tests in r²SCAN, a cell about twice as large moved 35 shifts at 16 charged defects by a mean 0.02 eV (1.5% of their mean size) and at most 0.08, and 12 shifts at 6 neutral ones by a mean 0.04 eV (6%) and at most 0.15, at a deep defect in silicon. A cutoff of 600 eV with harder PAW files for the light elements moved 20 shifts by a mean 0.01 eV (0.7%). Like atoms' core levels in the perfect cells differ by up to 0.04 eV, and mostly by under 0.01, so a shift of under 0.1 eV means little. Searching 61 defects again, with three times the random moves, found a lower state at 7 of their 183 stable charges (4%).", "notes": ["In our tests on a few gas molecules, the frozen core of this PAW file for Al put two Al 2p shifts a mean 0.15 eV (12%) off all-electron ΔSCF's in PySCF."], "lines": [{"line": "Al 2p", "atom": "Al1", "which": "the defect's own Al", "neighbours_in_r²SCAN": "6 O at 1.89 to 2.15 Å", "Bader_charge_in_r²SCAN_e": 2.52, "against": "the line of Al_Hf(-1) in the same crystal", "shift_eV": {"r²SCAN": -0.12, "HSE06": -0.13, "PBEsol": -0.12}, "agreement_between_methods": "The three methods agree on the sign. They span 0.01 eV, or 8% of their mean size.", "parts_in_r²SCAN_eV": {"initial_state": -0.13, "screening": 0.01}, "alignment_and_images_included_in_r²SCAN_eV": -0.04, "reference_sites_in_r²SCAN": [{"neighbours": "6 O at 1.89 to 2.12 Å", "Bader_charge_e": 2.52}]}, {"line": "Ti 2p", "atom": "Ti2", "which": "the defect's own Ti", "neighbours_in_r²SCAN": "7 O at 1.88 to 2.60 Å", "Bader_charge_in_r²SCAN_e": 2.32, "against": "the line of Ti_Hf(0) in the same crystal", "shift_eV": {"r²SCAN": -0.38, "HSE06": -0.4, "PBEsol": -0.36}, "agreement_between_methods": "The three methods agree on the sign. They span 0.04 eV, or 11% of their mean size.", "parts_in_r²SCAN_eV": {"initial_state": -0.5, "screening": 0.12}, "alignment_and_images_included_in_r²SCAN_eV": -0.22, "reference_sites_in_r²SCAN": [{"neighbours": "7 O at 1.87 to 2.41 Å", "Bader_charge_e": 2.32}]}, {"line": "O 1s", "atom": "O10", "which": "the O whose bonds the defect changes most, or one of several such, which is on or near a site of its own, 2.0 Å from the nearest part of the defect", "neighbours_in_r²SCAN": "1 Al at 2.01 Å, 2 Zr at 2.14 to 2.30 Å and 1 Ti at 2.26 Å", "Bader_charge_in_r²SCAN_e": -1.39, "against": "the line of O on the same kind of site in the perfect crystal", "shift_eV": {"r²SCAN": -0.58, "HSE06": -0.61, "PBEsol": -0.57}, "shift_from_the_mean_line_of_all_its_sites_eV": {"r²SCAN": -0.37, "HSE06": -0.38, "PBEsol": -0.35}, "agreement_between_methods": "The three methods agree on the sign. They span 0.04 eV, or 7% of their mean size.", "parts_in_r²SCAN_eV": {"initial_state": -0.43, "screening": -0.15}, "alignment_and_images_included_in_r²SCAN_eV": -0.26, "reference_sites_in_r²SCAN": [{"is_this_atom's": true, "share": 0.25, "neighbours": "2 Hf at 2.12 to 2.24 Å and 2 Zr at 2.15 to 2.26 Å", "Bader_charge_e": -1.34, "shift_from_the_mean_eV": 0.21}, {"share": 0.25, "neighbours": "2 Hf at 2.13 to 2.25 Å and 2 Zr at 2.13 to 2.26 Å", "Bader_charge_e": -1.34, "shift_from_the_mean_eV": 0.23}, {"share": 0.25, "neighbours": "2 Hf at 2.04 to 2.13 Å and 1 Zr at 2.17 Å", "Bader_charge_e": -1.32, "shift_from_the_mean_eV": -0.22}, {"share": 0.25, "neighbours": "2 Zr at 2.04 to 2.16 Å and 1 Hf at 2.13 Å", "Bader_charge_e": -1.32, "shift_from_the_mean_eV": -0.22}]}], "structure_in_r²SCAN": {"shape": "One Al lies on a 7-fold site of Hf, with 6 O at 1.89 to 2.15 Å. One Ti lies on a 7-fold site of Hf, with 7 O at 1.88 to 2.60 Å. Those two atoms are 3.74 Å apart.", "largest_force_eV_per_Å": 0.03, "triplet_above_the_closed_shell_at_this_structure_and_k_point_eV": 3.93, "nearest_and_most_shifted_atoms": {"columns": "atom, x, y and z (Å from the defect's middle), Bader charge (e), and initial-state shift (eV; Al 2p, Hf 4f, O 1s, Ti 2p and Zr 3d) from its own site in the perfect crystal, or for one of the defect's own atoms from its reference", "rows": ["Al1 1.366 1.279 0.062 +2.52 -0.13", "Ti2 -1.366 -1.279 -0.062 +2.32 -0.50", "O3 -0.711 -0.170 -1.438 -1.21 -0.46", "O4 -2.313 -2.748 -0.774 -1.26 +0.19", "O5 1.727 2.149 1.700 -1.41 -0.33", "O6 0.325 2.647 -0.775 -1.44 -0.32", "O7 2.906 2.194 -0.756 -1.39 -0.34", "O8 2.040 -0.036 -1.267 -1.42 -0.45", "O9 -0.893 -2.148 1.686 -1.29 +0.04", "O10 -0.061 0.228 1.011 -1.39 -0.43", "O11 0.283 -2.264 -0.752 -1.28 -0.11", "O12 -2.737 -0.267 1.065 -1.31 -0.13", "O13 2.508 -0.163 1.176 -1.37 -0.27", "O14 -3.222 -0.075 -1.434 -1.28 -0.61", "Zr15 3.527 1.161 2.458 +2.66 -0.20", "O16 -0.915 2.869 1.760 -1.31 -0.12", "Hf17 -4.104 1.152 -0.094 +2.64 -0.35", "Zr18 -4.404 -1.204 -2.624 +2.66 -0.34"]}, "references": {"Al_Hf(-1)": "One Al lies on a 7-fold site of Hf, with 6 O at 1.89 to 2.12 Å.", "Ti_Hf(0)": "One Ti lies on a 7-fold site of Hf, with 7 O at 1.87 to 2.41 Å."}, "primitive_cell_Å": ["0.0000 5.0511 0.0000", "-0.0077 0.0000 5.0781", "5.2654 0.0000 -0.0080"], "supercell_matrix": [[-2, 1, -1], [1, -2, -1], [-1, -2, 1]], "nearest_image_Å": 12.5}, "run_times": ["r²SCAN relaxation in VASP, with core levels and a triplet's single point, 3 runs (144 atoms): 996 to 2,182 s each on 16 vCPUs (AMD EPYC, Intel Xeon).", "r²SCAN relaxation of the perfect cell in VASP, with core levels (144 atoms): 748 s on 16 vCPUs (AMD EPYC).", "r²SCAN single point in VASP, and its Bader charges in critic2, 4 runs (144 atoms): 243 to 361 s each on 16 vCPUs (AMD EPYC, Intel Xeon).", "r²SCAN single points without a core hole and with each, in VASP, from a semilocal warm-up, 4 runs (144 atoms): 366 to 1,622 s each on 16 vCPUs (AMD EPYC).", "HSE06 single point without a core hole, in VASP, from a semilocal warm-up, 4 runs (144 atoms): 1,276 to 1,858 s each on 16 vCPUs (AMD EPYC, Intel Xeon).", "HSE06 single point with a core hole, in VASP, from a semilocal warm-up, 9 runs (144 atoms): 953 to 10,536 s each on 16 vCPUs (AMD EPYC, Intel Xeon).", "PBEsol single points without a core hole and with each, in VASP, from a semilocal warm-up, 4 runs (144 atoms): 247 to 981 s each on 16 vCPUs (AMD EPYC).", "PBEsol single point without a core hole, in VASP, from a semilocal warm-up (144 atoms): 122 s on 16 vCPUs (AMD EPYC)."]}